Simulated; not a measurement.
{"formula": "PdTi2S4", "space_group": "C2/m", "property": "phonon-limited electrical resistivity", "method": {"name": "Harmonic phonons and their coupling to the electrons by linear response in r²SCAN, without spin–orbit coupling, and then the Boltzmann equation, whose result our own script scales to the converged plasma energy", "program": "dft", "known_error": "In our tests it gave 0.35 to 1.6 times the measured resistivities of 37 compounds, and typically 0.85 times."}, "notes": ["The mesh of phonons stands for a supercell 12 Å wide. The electrons' smearing of 0.4 eV, with which the phonons were calculated, can hide a weak charge-density wave. For the sums over the Fermi surface, the phonons and their coupling were interpolated onto a much denser mesh.", "The resistivity that is given without an axis is the inverse of the conductivity's mean over directions, the mean free path is a mean too, and the plasma energy a root mean square.", "In our tests on 20 superconductors, λ in r²SCAN was typically 1.5 times the value inferred from experiment."], "caution": "Some of these results are doubtful; see the notes after them.", "structure": {"cell": {"a": 13.32, "b": 3.446, "c": 5.948, "beta": 116.48}, "sites": [["Pd", "2a", 0, 0, 0], ["Ti", "4i", 0.2553, 0, 0.2507], ["S", "4i", 0.1288, 0, 0.7968], ["S", "4i", 0.367, 0, 0.6999]], "relaxed_in": "r²SCAN", "starting_structure": "a calculated one from the Alexandria database"}, "values": {"resistivity_300K_microohm_cm": 83, "principal_resistivity_300K_microohm_cm": [61, 89, 120], "directions_of_principal_resistivity": ["at 29° to a", "along b", "at 3° to c"], "resistivity_rise_300K_percent_per_K": 0.38, "resistivity_77K_microohm_cm": 12, "resistivity_of_8nm_wire_along_best_of_three_axes_300K_microohm_cm": 130, "current_weighted_mean_free_path_300K_nm": 6.3, "drude_lifetime_300K_fs": 15, "electronic_thermal_conductivity_by_wiedemann_franz_300K_W_per_m_K": 8.8, "plasma_energy_eV": 2.0, "principal_plasma_energy_eV": [1.6, 2.0, 2.3], "directions_of_principal_plasma_energy": ["at 10° to c", "along b", "at 36° to a"], "root_mean_square_fermi_speed_1e6_m_per_s": 0.35, "states_of_both_spins_at_fermi_level_per_eV_per_atom": 0.22, "electron_phonon_coupling_lambda": 0.32, "transport_electron_phonon_coupling": 0.33, "phonon_energy_below_which_half_of_the_transport_coupling_lies_meV": 16, "phonon_energy_below_which_half_of_the_resistivity_at_77K_lies_meV": 8.4}, "ground_state": {"method": "r²SCAN", "program": "dft", "energy_above_hull_meV_per_atom": 7, "magnetic_order": "none"}, "notes_on_the_results": {"notes": ["In μΩ cm, the resistivity is 1207 times the transport coupling, λ_tr, over the square of the plasma energy in eV, times 0.94 for how fully 300 K excites the phonons, and times 0.89 for the rest: the current favours the states that scatter least, and the bands change within kT of the Fermi level. The rise with temperature and the value at 77 K are by Ziman's formula, which at 77 K lay 10 to 80% above the full Boltzmann equation in our tests.", "The wire is a square one along a, the best of three directions at right angles, whose walls scatter every electron diffusely. Wires in other directions may differ: in our two tests on cubic metals, they gave up to 7% more in NiAl, and about twice as much in ReO₃.", "The mean free path isn't scaled to the converged plasma energy, and its convergence with the mesh for the Fermi surface wasn't checked. With an eighth of the points on the mesh for the Fermi surface, the resistivity comes out within 1%, and the wire's differs by under 1%. The full mesh's density of states is within 3% of the converged one. The phonons' own mesh wasn't refined. The phonons were calculated directly at none of the wavevectors that would double the primitive cell, so an instability there could be missed."]}, "run_times": {"this_property": ["r²SCAN single point (7 atoms, 80 k-points): 5 s on 4 vCPUs (Intel Xeon).", "r²SCAN single point (7 atoms, 784 k-points): 5 s on 16 vCPUs (AMD EPYC).", "r²SCAN relaxation (7 atoms, 384 k-points, 2 steps): 6 s on 16 vCPUs (Intel Xeon).", "r²SCAN DFPT electron–phonon coupling with its ground state, Boltzmann resistivity and Eliashberg equations (7 atoms, 405 k-points, 15-point q-mesh, 7,680-point fine k- and q-mesh): 63 min on 60 vCPUs (Intel Xeon).", "Together these used 63 vCPU-hours."]}}